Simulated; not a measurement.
{"material": "amorphous Tm₀.₈Ti₀.₂O₁.₆ on GaN", "family": "amorphous insulators on GaN and silicon carbide", "design": {"channel": "GaN", "host": "Tm", "guest": "Ti", "share": 0.2, "nitrogen": 0}, "what": "one cell of amorphous Tm₀.₈Ti₀.₂O₁.₆", "formula": "Ti8Tm32O64", "method": "Quenched from the melt with the learned potential PET-MAD, which also gave the vibrations, and relaxed with its cell in r²SCAN (our DFT code). The gap with vibrations is from one snapshot, so its difference from the gap at rest is noisy. A gap is at Γ. It passes over one filled level for every 20 anions, and up to as many empty ones that are spread over fewer than ten atoms. The optical permittivity is from r²SCAN in VASP.", "check_against_measurements": {"summary": "Barriers for holes were compared with 18 photoemission values from three groups, mostly of simple oxides on GaN. A change of insulator within one group's values was 0.63 eV off, against 1.03 eV for predicting no change, but among the metal oxides alone it was hardly better than predicting no change. Barriers for electrons failed the same check (1.6 eV off, no better than no change), and oxynitrides, the interface's own dipole and the other properties are unchecked.", "properties": {"barrier for holes": {"bar": "missed, with an error in a change of 0.63 eV, where 0.5 was allowed and predicting no change gives 1.03", "least_change_taken_as_resolved": "0.65 eV"}}, "failed": {"barrier for electrons": "an error in a change of 1.63 eV, against a bar of 0.50 and 1.60 for predicting no change"}}, "known_limit": "Against 12 measured cases on GaN and SiC, ten of this method's conduction edges were within about 0.8 eV, as often high as low. MgO's was about 3 eV too low, and that of an oxide of Al and Ti 1.5 eV too high. So a change in the barrier for electrons between insulators was no better than predicting none. Where our DFT code holds a lanthanide's 4f shell in the core, it uses pslibrary's PAW files with an added f projector. That projector was set by agreement with VASP, so a repeat in VASP isn't wholly independent.", "caveats": ["The learned potential treated Tm as Lu. DFT has Tm with its 4f shell in the core, so the edges leave out any 4f levels.", "By our own rule, a cell is partly crystallised if its cations' strongest Bragg peak is over half a perfect crystal's. Glassy ones have 0.15 to 0.4 of it, and some lie between.", "The hybrid's gaps of these glasses can miss those of real films by about 2 eV either way. Silica's is 9.9 eV against a measured 8.9 (Afanas'ev and Stesmans, 2000), and MgO's barriers on GaN are 2.3 eV for holes and 0.1 for electrons, against a measured 1.2 and 2.8 (Supardan and colleagues, 2019)."], "quench_ps": 14.4, "partly_crystallised": false, "density_g_cm3": 8.211, "optical_permittivity_zz": 4.048, "gap_ev": {"r2scan": 3.592, "hse06": 4.826, "dielectric_dependent_pbe0": 5.565, "dielectric_dependent_pbe0_with_vibrations": 5.568}, "cations": {"Ti": {"anions_around": 5.5, "median_bond_angstrom": 1.943}, "Tm": {"anions_around": 6.625, "median_bond_angstrom": 2.248}}, "largest_force_left_ev_angstrom": 0.039, "structure_from_learned_potential": {"lattice_angstrom": [[11.126, 0.0, 0.0], [0.0, 11.126, 0.0], [0.0, 0.0, 11.126]], "sites_fractional": [["Ti", 0.1034, 0.7109, 0.8651], ["O", 0.6701, 0.5985, 0.4175], ["O", 0.1704, 0.7393, 0.242], ["Tm", 0.5772, 0.4175, 0.8383], ["Tm", 0.7406, 0.8913, 0.1013], ["O", 0.9129, 0.0123, 0.3929], ["O", 0.371, 0.2779, 0.412], ["Tm", 0.5359, 0.1755, 0.3367], ["O", 0.1768, 0.2113, 0.1871], ["O", 0.5643, 0.9669, 0.1825], ["O", 0.0241, 0.5432, 0.5961], ["Tm", 0.2534, 0.3733, 0.2907], ["O", 0.8045, 0.636, 0.6537], ["O", 0.1825, 0.1137, 0.8999], ["Tm", 0.0142, 0.1609, 0.3033], ["Ti", 0.1783, 0.9044, 0.5927], ["Tm", 0.2818, 0.9505, 0.8598], ["O", 0.612, 0.7995, 0.7572], ["Ti", 0.2244, 0.8004, 0.0961], ["Tm", 0.4059, 0.1965, 0.7474], ["O", 0.8991, 0.3142, 0.2947], ["Ti", 0.3577, 0.6554, 0.6781], ["Tm", 0.788, 0.0244, 0.8042], ["O", 0.6618, 0.2673, 0.223], ["O", 0.4955, 0.6126, 0.5972], ["O", 0.7154, 0.5508, 0.845], ["O", 0.3257, 0.4134, 0.1165], ["Tm", 0.5275, 0.3585, 0.1103], ["O", 0.681, 0.7365, 0.007], ["O", 0.8997, 0.7643, 0.2116], ["O", 0.4257, 0.1853, 0.1624], ["O", 0.8428, 0.876, 0.6904], ["Tm", 0.0139, 0.5935, 0.1837], ["Tm", 0.2856, 0.048, 0.2228], ["O", 0.1657, 0.0275, 0.3746], ["Tm", 0.732, 0.5418, 0.0369], ["O", 0.8735, 0.8872, 0.9485], ["O", 0.6555, 0.7734, 0.2563], ["Tm", 0.264, 0.6695, 0.4065], ["Ti", 0.6616, 0.2405, 0.6091], ["O", 0.1268, 0.9443, 0.1575], ["Ti", 0.7778, 0.984, 0.4843], ["Tm", 0.8252, 0.2794, 0.1143], ["Tm", 0.7883, 0.7436, 0.8303], ["Tm", 0.7349, 0.4133, 0.3564], ["O", 0.3073, 0.013, 0.6531], ["Tm", 0.1642, 0.4408, 0.7062], ["O", 0.3759, 0.7943, 0.7911], ["O", 0.5156, 0.5355, 0.0158], ["Tm", 0.8546, 0.4559, 0.705], ["Tm", 0.6557, 0.7092, 0.5759], ["Tm", 0.4836, 0.9258, 0.6615], ["Tm", 0.5081, 0.067, 0.0214], ["O", 0.5978, 0.8786, 0.5039], ["O", 0.9209, 0.112, 0.1343], ["O", 0.3369, 0.9512, 0.0538], ["O", 0.8858, 0.5606, 0.3346], ["O", 0.4528, 0.2647, 0.9304], ["O", 0.0908, 0.044, 0.6011], ["O", 0.4187, 0.0215, 0.3722], ["O", 0.9, 0.4699, 0.0877], ["O", 0.1411, 0.6461, 0.0252], ["O", 0.1295, 0.5161, 0.321], ["O", 0.1177, 0.8282, 0.7229], ["O", 0.5015, 0.3456, 0.6733], ["O", 0.5439, 0.1187, 0.6328], ["O", 0.8212, 0.3818, 0.5322], ["Tm", 0.036, 0.8776, 0.3179], ["O", 0.3227, 0.7871, 0.5663], ["O", 0.1408, 0.8541, 0.9517], ["Tm", 0.2646, 0.2567, 0.0143], ["Tm", 0.9611, 0.7313, 0.6101], ["O", 0.419, 0.7815, 0.3229], ["O", 0.2827, 0.5367, 0.5722], ["O", 0.3709, 0.714, 0.065], ["O", 0.6821, 0.0262, 0.9694], ["O", 0.0051, 0.3432, 0.7322], ["O", 0.6839, 0.3546, 0.9973], ["O", 0.6409, 0.5042, 0.205], ["O", 0.7189, 0.3063, 0.745], ["O", 0.935, 0.1152, 0.8602], ["O", 0.3911, 0.5302, 0.3375], ["Tm", 0.5021, 0.639, 0.2151], ["Tm", 0.0723, 0.1719, 0.7465], ["O", 0.1016, 0.796, 0.4801], ["O", 0.6044, 0.3135, 0.4624], ["O", 0.9633, 0.6536, 0.8246], ["O", 0.2414, 0.2603, 0.6657], ["Tm", 0.9942, 0.43, 0.4436], ["O", 0.6749, 0.0449, 0.3793], ["Tm", 0.2436, 0.1554, 0.5013], ["Tm", 0.0131, 0.0108, 0.0011], ["Tm", 0.5129, 0.7129, 0.9073], ["Ti", 0.784, 0.6955, 0.3354], ["O", 0.4543, 0.0275, 0.8399], ["O", 0.432, 0.5634, 0.8113], ["O", 0.829, 0.7952, 0.4579], ["O", 0.1176, 0.2811, 0.4263], ["Ti", 0.5328, 0.9011, 0.3366], ["O", 0.2116, 0.6138, 0.7927], ["O", 0.2173, 0.3873, 0.8901], ["Tm", 0.3074, 0.5369, 0.9684], ["Tm", 0.4524, 0.4405, 0.5088], ["O", 0.7733, 0.1031, 0.6043]]}, "structure_after_r2scan": {"lattice_angstrom": [[11.184, -0.072, 0.029], [-0.072, 10.989, -0.143], [0.029, -0.143, 11.213]], "sites_fractional": [["Ti", 0.0991, 0.7023, 0.8677], ["O", 0.6723, 0.5975, 0.4207], ["O", 0.1718, 0.7386, 0.2423], ["Tm", 0.5744, 0.416, 0.8374], ["Tm", 0.7451, 0.9071, 0.1101], ["O", 0.9105, 0.0136, 0.3917], ["O", 0.372, 0.2789, 0.4097], ["Tm", 0.5349, 0.1749, 0.33], ["O", 0.1726, 0.2082, 0.1799], ["O", 0.5605, 0.977, 0.1891], ["O", 0.0267, 0.5446, 0.5991], ["Tm", 0.2557, 0.3722, 0.2886], ["O", 0.8072, 0.6376, 0.6582], ["O", 0.1806, 0.1072, 0.8948], ["Tm", 0.0124, 0.1599, 0.2973], ["Ti", 0.1837, 0.8969, 0.5977], ["Tm", 0.2823, 0.9428, 0.8599], ["O", 0.6225, 0.8136, 0.7598], ["Ti", 0.2212, 0.7973, 0.0951], ["Tm", 0.4008, 0.1935, 0.7475], ["O", 0.9001, 0.3143, 0.287], ["Ti", 0.3598, 0.6503, 0.6796], ["Tm", 0.784, 0.028, 0.8082], ["O", 0.6602, 0.2717, 0.2176], ["O", 0.5008, 0.6151, 0.6031], ["O", 0.6938, 0.568, 0.849], ["O", 0.3213, 0.4142, 0.113], ["Tm", 0.526, 0.3632, 0.1085], ["O", 0.6793, 0.7474, 0.0145], ["O", 0.8993, 0.7597, 0.2129], ["O", 0.4216, 0.1898, 0.1622], ["O", 0.8561, 0.8774, 0.7019], ["Tm", 0.0145, 0.59, 0.1863], ["Tm", 0.2845, 0.0475, 0.2205], ["O", 0.16, 0.0315, 0.3666], ["Tm", 0.7355, 0.5478, 0.0384], ["O", 0.8707, 0.8922, 0.9539], ["O", 0.6551, 0.7814, 0.263], ["Tm", 0.2659, 0.6689, 0.4046], ["Ti", 0.6543, 0.2396, 0.6079], ["O", 0.1234, 0.941, 0.1561], ["Ti", 0.7758, 0.987, 0.4811], ["Tm", 0.8206, 0.2724, 0.1059], ["Tm", 0.7935, 0.7481, 0.8361], ["Tm", 0.7387, 0.4129, 0.3531], ["O", 0.3094, 0.0095, 0.6587], ["Tm", 0.1654, 0.4367, 0.7038], ["O", 0.3855, 0.79, 0.7895], ["O", 0.5121, 0.5387, 0.0197], ["Tm", 0.858, 0.4552, 0.7007], ["Tm", 0.6623, 0.7124, 0.5783], ["Tm", 0.4856, 0.9227, 0.6634], ["Tm", 0.5069, 0.0682, 0.0221], ["O", 0.5984, 0.8803, 0.504], ["O", 0.9085, 0.0967, 0.1372], ["O", 0.3337, 0.9536, 0.0521], ["O", 0.8885, 0.5615, 0.3373], ["O", 0.4519, 0.2654, 0.9312], ["O", 0.0952, 0.0354, 0.5973], ["O", 0.4136, 0.0248, 0.3765], ["O", 0.899, 0.467, 0.0865], ["O", 0.1386, 0.6416, 0.026], ["O", 0.133, 0.5169, 0.3219], ["O", 0.1194, 0.8216, 0.7253], ["O", 0.5001, 0.3425, 0.6689], ["O", 0.5426, 0.1157, 0.6366], ["O", 0.8258, 0.3861, 0.5265], ["Tm", 0.0377, 0.8763, 0.32], ["O", 0.3243, 0.7821, 0.568], ["O", 0.1383, 0.849, 0.9517], ["Tm", 0.2627, 0.254, 0.0108], ["Tm", 0.9619, 0.7344, 0.6073], ["O", 0.4178, 0.7829, 0.3229], ["O", 0.2878, 0.5301, 0.5707], ["O", 0.3679, 0.7175, 0.062], ["O", 0.6864, 0.0424, 0.98], ["O", 0.0049, 0.3384, 0.723], ["O", 0.6826, 0.3599, 0.9949], ["O", 0.6469, 0.5142, 0.2041], ["O", 0.7167, 0.3128, 0.7403], ["O", 0.9322, 0.1215, 0.8677], ["O", 0.3958, 0.5291, 0.334], ["Tm", 0.5026, 0.6449, 0.209], ["Tm", 0.07, 0.1651, 0.7445], ["O", 0.106, 0.793, 0.4783], ["O", 0.607, 0.3107, 0.4606], ["O", 0.9575, 0.6398, 0.8361], ["O", 0.2378, 0.2537, 0.6643], ["Tm", 0.9975, 0.4311, 0.4426], ["O", 0.6729, 0.0482, 0.38], ["Tm", 0.2447, 0.1524, 0.4965], ["Tm", 0.0152, 0.0106, 0.0011], ["Tm", 0.524, 0.708, 0.9015], ["Ti", 0.7821, 0.6952, 0.3348], ["O", 0.4547, 0.0269, 0.8421], ["O", 0.4288, 0.5565, 0.8107], ["O", 0.8278, 0.7965, 0.461], ["O", 0.12, 0.2806, 0.4221], ["Ti", 0.5315, 0.9038, 0.3407], ["O", 0.212, 0.6115, 0.7945], ["O", 0.2165, 0.3819, 0.8861], ["Tm", 0.3064, 0.5369, 0.9678], ["Tm", 0.4582, 0.442, 0.5054], ["O", 0.7701, 0.1016, 0.6063]]}, "run_times": ["r²SCAN and HSE06 on the channel's crystal in our DFT code (4 atoms): 11 s on 16 vCPUs (Intel Xeon).", "melt, quench and vibrations of the glass with PET-MAD, 6 runs (104 atoms): 790 to 1,657 s each on 4 vCPUs (AMD EPYC, Intel Xeon).", "r²SCAN relaxation of the glass in our DFT code, 6 runs (104 atoms): 150 to 540 s each on 16 vCPUs (AMD EPYC, Intel Xeon).", "levels of the glass in our DFT code, once with HSE06 and twice with dielectric-dependent PBE0, 6 runs (104 atoms): 313 to 542 s each on 16 vCPUs (AMD EPYC, Intel Xeon).", "melt and quench of the insulator on the channel with PET-MAD, 10 runs (281 atoms): 773 to 3,051 s each on 16 vCPUs (AMD EPYC, Intel Xeon).", "r²SCAN relaxation of the stack in our DFT code, 10 runs (371 atoms): 393 to 1,721 s each on 16 vCPUs (AMD EPYC, Intel Xeon)."]}